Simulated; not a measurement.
{"formula": "Pd8CuSi2", "space_group": "C2/m", "property": "relaxed structure and formation energy", "method": {"name": "r²SCAN", "program": "dft", "known_error": "On alloys and other crystals with few anions or none in our tests, it missed measured formation enthalpies by 0.05 eV per atom and volumes by 1.5% on average. Its competing phases and elements may have used any of our builds. Put on one zero, their energies agreed within 0.13 meV per atom in nine of ten, but about one magnetic run in fifty ended in another state."}, "notes": ["A learned potential took the relaxation's first steps, and DFT finished it. No distortion of lower symmetry was looked for, except any that an order of spins or orbitals brings, so the crystal may be unstable against one.", "The hull is built from a list of measured and predicted phases of these elements, in the same method. Most of those were relaxed by a learned potential and then loosely by DFT, which in a few left the potential's cell as it was.", "In our tests the cohesive energies of 22 transition metals missed by 0.4 eV per atom on average, and a compound carries its elements' errors in proportion.", "The states at the Fermi level are averaged over about 0.1 eV.", "A label such as Pd1 counts that element's sites, in the structure's order.", "The formation energy is relative to fcc Pd (ferromagnetic in r²SCAN, unlike the real metal; the moments lower that metal by about 10 meV per Pd atom), fcc Cu and diamond Si.", "Our list of phases has no other structure of this formula, so none was compared."], "structure": {"cell": {"a": 14.434, "b": 3.944, "c": 5.941, "beta": 110.08}, "sites": [["Pd", "4i", 0.0951, 0, 0.4707], ["Pd", "4i", 0.1748, 0, 0.9623], ["Pd", "4i", 0.3035, 0, 0.6914], ["Pd", "4i", 0.4683, 0, 0.2361], ["Cu", "2a", 0, 0, 0], ["Si", "4i", 0.3182, 0, 0.3072]], "relaxed_in": "r²SCAN", "before_relaxation": {"source": "a calculated one from the Alexandria database", "space_group": "C2/m", "cell": {"a": 14.471, "b": 3.989, "c": 6.064, "beta": 110.67}, "sites": [["Pd", "4i", 0.096, 0, 0.4722], ["Pd", "4i", 0.1754, 0, 0.9597], ["Pd", "4i", 0.3077, 0, 0.6988], ["Pd", "4i", 0.4673, 0, 0.2379], ["Cu", "2a", 0, 0, 0], ["Si", "4i", 0.3161, 0, 0.3106]]}}, "values": {"formation_energy_eV_per_atom": -0.424, "energy_above_hull_meV_per_atom": 43, "cohesive_energy_eV_per_atom": 4.61, "band_gap_eV": 0.0, "states_at_fermi_level_per_eV_per_atom": 0.36, "unenhanced_sommerfeld_coefficient_mJ_per_K2_per_mol_of_atoms": 0.84, "density_g_per_cm3": 10.15, "volume_Å3_per_atom": 14.44, "magnetic_order": "none", "dimensions_of_bonding": 3, "is_polar": false, "nearest_neighbours_Å": {"Pd–Si": 2.35, "Pd–Cu": 2.55}, "neighbours": {"Pd1": "2 Si at 2.46 Å, 1 Cu at 2.66 Å and 9 Pd at 2.73 to 2.98 Å", "Pd2": "3 Si (1 at 2.36 and 2 at 2.56 Å), 1 Cu at 2.61 Å and 8 Pd at 2.75 to 2.85 Å [distorted cuboctahedron]", "Pd3": "3 Si (1 at 2.36 and 2 at 2.64 Å) and 8 Pd at 2.79 to 3.01 Å", "Pd4": "1 Si at 2.35 Å, 2 Cu at 2.55 Å and 7 Pd at 2.73 to 2.98 Å", "Cu": "8 Pd (4 at 2.55, 2 at 2.61 and 2 at 2.66 Å) [distorted cube]", "Si": "9 Pd at 2.35 to 2.64 Å"}, "shortest_distances_of_other_pairs_Å": {"Cu–Cu": 3.94, "Si–Si": 3.94}, "lowest_mixture_of_other_formulas": [{"formula": "Pd3Si", "space_group": "Pnma", "share_of_atoms": 0.485, "formation_energy_eV_per_atom": -0.608, "structure_is_from": "the Materials Project"}, {"formula": "Pd9Si2", "space_group": "Pnma", "share_of_atoms": 0.333, "formation_energy_eV_per_atom": -0.451, "structure_is_from": "the Materials Project"}, {"formula": "PdCu", "space_group": "Pm-3m", "share_of_atoms": 0.182, "formation_energy_eV_per_atom": -0.124, "structure_is_from": "the Materials Project"}], "energy_above_that_mixture_meV_per_atom": 43}, "notes_on_the_results": {"notes": ["No lower state came from starting with parallel spins."]}, "run_times": {"relaxation_and_ground_state": ["The learned potential PET-MAD, first guess at the structure, which DFT may not use (11 atoms): 14 s on 4 vCPUs (AMD EPYC).", "r²SCAN single point, 2 runs (11 atoms): 15 s (243 k-points, light settings) and 16 s (64 k-points, spin-polarised) on 4 vCPUs (AMD EPYC).", "r²SCAN single point, 3 runs (11 atoms): from 11 s (243 k-points, spin-polarised, light settings) to 29 s (588 k-points) on 16 vCPUs, summing to 56 s.", "r²SCAN relaxation, 2 runs (11 atoms): 18 s (240 k-points, 6 steps) and 23 s (588 k-points, 5 steps) on 16 vCPUs (AMD EPYC).", "r²SCAN single point with band energies (11 atoms, 336 k-points, bands at 431 k-points): 20 s on 16 vCPUs (AMD EPYC).", "Together these used 34 vCPU-minutes."]}}